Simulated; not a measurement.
{"formula": "BeGeN2", "space_group": "I-42d", "property": "Seebeck coefficient against doping and temperature", "of": {"carriers": "electrons"}, "method": {"name": "Boltzmann equation at a constant relaxation time, on r²SCAN's bands with spin–orbit coupling", "program": "The DFT code and BoltzTraP2 26.3.1", "known_error": "In our only tests with gaps over 1 eV in r²SCAN, on three oxides and TiCoSb, whose gaps reach 2.2 eV, it fell short of all 14 measured coefficients, typically by a third."}, "notes": ["BoltzTraP2 interpolated the bands from 384 k-points that symmetry leaves distinct, and misses further points near the edges by about 1 meV.", "Each mass is that of one parabolic band with as many electrons and the same conductivity or Seebeck coefficient.", "The values without an axis are for grains of all orientations side by side.", "While one sign of carrier conducts, the coefficient depends on how the relaxation time changes with energy, and not on its length. The second set of values has scattering in proportion to the density of states, which in doped crystals missed measurements by more, nearly always falling short, and sometimes had the wrong sign.", "The highest power factor is sought among the dopings of 10¹⁷ to 10²¹ per cm³ that give the coefficient the carriers' own sign, and leave the Fermi level within 0.5 eV of the gap.", "Doping only moves the Fermi level in the static crystal's bands, which is crude at 10²¹ per cm³. Phonon drag and polarons are left out, and whether the crystal can be so doped or so heated isn't calculated.", "The remaining notes are on the crystal's structure and ground state.", "The gap in r²SCAN is typically 20 to 30% too narrow, by our tests."], "structure": {"cell": {"a": 4.177, "c": 8.429}, "sites": [["Be", "4a", 0, 0, 0], ["Ge", "4b", 0, 0, 0.5], ["N", "8d", 0.2321, 0.25, 0.125]], "relaxed_in": "r²SCAN", "starting_structure": "a calculated one from the Alexandria database"}, "values": {"net_doping_per_cm3": [1e+18, 1e+19, 1e+20, 1e+21], "seebeck_coefficient_microvolt_per_K": {"300 K": [-450, -258, -103, -29], "600 K": [-552, -356, -174, -57], "900 K": [-611, -414, -225, -83]}, "seebeck_coefficient_with_scattering_by_density_of_states_microvolt_per_K": {"300 K": [-386, -198, -67, -15], "600 K": [-488, -293, -124, -29], "900 K": [-547, -351, -168, -44]}, "seebeck_coefficient_by_axis_microvolt_per_K": {"a": {"300 K": [-454, -262, -106, -29], "600 K": [-556, -360, -177, -58], "900 K": [-615, -418, -228, -84]}, "c": {"300 K": [-443, -251, -98, -28], "600 K": [-544, -348, -168, -56], "900 K": [-604, -407, -219, -80]}}, "conductivity_over_relaxation_time_1e18_per_ohm_m_s": {"300 K": [0.074, 0.74, 7.3, 67], "600 K": [0.073, 0.73, 7.2, 67], "900 K": [0.071, 0.71, 7.1, 66]}, "conductivity_over_relaxation_time_by_axis_1e18_per_ohm_m_s": {"a": {"300 K": [0.066, 0.67, 6.9, 67], "600 K": [0.068, 0.68, 6.9, 66], "900 K": [0.068, 0.68, 6.8, 66]}, "c": {"300 K": [0.088, 0.87, 8.1, 69], "600 K": [0.082, 0.81, 7.8, 68], "900 K": [0.078, 0.77, 7.6, 67]}}, "fermi_level_above_the_conduction_band_bottom_eV": {"300 K": [-0.07, 0.0, 0.1, 0.42], "600 K": [-0.19, -0.07, 0.08, 0.42], "900 K": [-0.34, -0.16, 0.04, 0.4]}, "conductivity_mass_in_electron_masses": {"300 K": [0.38, 0.38, 0.39, 0.42], "600 K": [0.39, 0.39, 0.39, 0.42], "900 K": [0.39, 0.4, 0.4, 0.43]}, "seebeck_mass_in_electron_masses": {"300 K": [0.71, 0.73, 0.8, 0.97], "600 K": [0.79, 0.79, 0.82, 0.96], "900 K": [0.83, 0.83, 0.85, 0.96]}, "highest_power_factor_over_relaxation_time_1e10_W_per_m_K2_s": {"300 K": 7.7, "600 K": 24, "900 K": 47}, "doping_at_that_power_factor_per_cm3": {"300 K": 9e+19, "600 K": 3e+20, "900 K": 6e+20}, "seebeck_coefficient_at_that_power_factor_microvolt_per_K": {"300 K": -109, "600 K": -113, "900 K": -108}, "gap_of_these_bands_eV": 3.79}, "ground_state": {"method": "r²SCAN", "program": "dft", "energy_above_hull_meV_per_atom": 0, "magnetic_order": "none"}, "notes_on_the_results": {"notes": ["The bands have a gap of 3.79 eV, against a gap of 3.79 eV without spin–orbit coupling.", "Within 0.3 eV of their bottom, the conduction bands have minima at the zone-boundary point k = (0, 0, 1) (one valley, shared by 2 bands), at Γ (one valley, 0.06 eV higher) and at Γ (one valley, 0.28 eV higher). Here k is in the reciprocal axes of the conventional cell. Valleys with a barrier of under 15 meV between them count as one."]}, "run_times": {"this_property": ["r²SCAN+SOC single point with band energies, 3 runs (8 atoms, 128 k-points): from 8 s (bands at 66 k-points) to 12 s (bands at 194 k-points) on 16 vCPUs (AMD EPYC), summing to 30 s.", "BoltzTraP2, band interpolation and Boltzmann transport (8 atoms, 12 bands, 384 irreducible k-points): 9 s on 4 vCPUs (AMD EPYC).", "BoltzTraP2, band interpolation and search for valleys (8 atoms, 12 bands, 384 irreducible k-points): 4 s on 4 vCPUs (AMD EPYC).", "Together these used 8.9 vCPU-minutes."]}}